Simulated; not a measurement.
{"formula": "ScZr5C6", "space_group": "C2/m", "property": "orbital make-up of the electronic states", "method": {"name": "r²SCAN, with Löwdin's projections of the states", "program": "our DFT code", "known_error": "In our tests on 61 crystals, our DFT code and VASP agreed within 0.05 eV on a centre and 1 point on a share nine times in ten, but another choice of orbitals often changes a share by 10 to 60% of itself, and typically moves a centre by 0.1 eV, or by 0.3 for an early metal's d and 0.7 for a metal's p."}, "notes": ["Our DFT code projects the states on free atoms' orbitals, made orthogonal by Löwdin's method, and our own script averages over energy, so counts and shares are approximate.", "A shell's centre is the mean energy of the middle 80% of its filled states, over all its element's atoms, and its marks are the means around their 10% and 90% points. Its count includes its share of the bonds, so a formally empty shell has one too.", "Energies are from the Fermi level, and states are counted down to −17 eV. A shell may have gaps between its marks, so its centre is a mean and needn't be a level. Weight in a distant band can pull a mark far out, and the centre too.", "Densities of states are of both spins, and are converged to about 5%, except beside narrow peaks and in dips. Those at the Fermi level are averaged over about 0.1 eV, so beside a steep edge they take in its tail.", "The rest of the states lies in shells that aren't named, such as most elements' outer s, or in no orbital, as between the atoms. Most metals' empty p shells aren't projected on, so their neighbours' counts and shares take in part of that weight.", "The d shell of Sc is wide enough to take in part of the neighbours' states, so its weight in the filled states and at the Fermi level can be too high."], "structure": {"cell": {"a": 5.763, "b": 9.979, "c": 5.761, "beta": 109.49}, "sites": [["Sc", "2a", 0, 0, 0], ["Zr", "2d", 0, 0.5, 0.5], ["Zr", "4g", 0, 0.3331, 0], ["Zr", "4h", 0, 0.1661, 0.5], ["C", "4i", 0.2521, 0, 0.7483], ["C", "8j", 0.2484, 0.3321, 0.7491]], "relaxed_in": "r²SCAN", "starting_structure": "a calculated one from the Alexandria database"}, "values": {"filled_shells": {"Sc 3d": {"electrons_per_atom": 1.8, "centre_eV": null, "lower_mark_eV": null, "upper_mark_eV": -0.6}, "Zr 4d": {"electrons_per_atom": 2.7, "centre_eV": null, "lower_mark_eV": null, "upper_mark_eV": -1.0}, "C 2p": {"electrons_per_atom": 3.3, "centre_eV": -2.05, "lower_mark_eV": -3.6, "upper_mark_eV": -0.7}}, "states_at_the_fermi_level_per_eV_per_atom": 0.24, "mean_states_per_eV_per_atom_in_ranges_from_the_fermi_level": {"−1.5 to 0 eV": 0.5, "−0.3 to 0 eV": 0.29, "0 to 0.3 eV": 0.18, "0 to 1.5 eV": 0.14}, "shares_at_the_fermi_level_percent": {"C 2p": 69, "Zr 4d": 22, "Sc 3d": 5, "the rest": 3}, "states_at_the_fermi_level_per_eV_per_atom_of_its_element": {"Sc 3d": 0.15, "Zr 4d": 0.13, "C 2p": 0.33}}, "ground_state": {"method": "r²SCAN", "program": "our DFT code", "energy_above_hull_meV_per_atom": 28, "magnetic_order": "none"}, "notes_on_the_results": {"notes": ["Part of Sc 3d lies far down, among the s bands, which pull its lower mark down to −7.9 eV, and can pull its centre too, which comes out at −2.10 eV, so neither is given as a value.", "Part of Zr 4d lies far down, among the s bands, which pull its lower mark down to −8.9 eV, and can pull its centre too, which comes out at −2.80 eV, so neither is given as a value.", "Within 1.5 eV of the Fermi level the density of states, per eV and atom and averaged over about 0.1 eV, is highest (0.97) at the lower end of that range. Within 1.5 eV of the Fermi level it is lowest (0.11) at +0.40 eV."]}, "run_times": {"this_property": ["Our DFT code, r²SCAN single point with density of states (12 atoms, 448 k-points, 2,352-point k-mesh for the density of states): 41 s on 16 vCPUs (AMD EPYC)."]}}